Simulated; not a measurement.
{"formula": "CrUSe3", "space_group": "Pnma", "property": "band gap", "method": {"name": "HSE06, without phonons or spin–orbit coupling", "program": "dft", "known_error": "We have no test on such magnets, and in our tests on four magnetic dioxides of actinides HSE06 missed the measured gap by 0.3 eV on average."}, "notes": ["The least direct gap is taken within one spin.", "HSE06's band edges were sought on its k-mesh, at points where the ground state's bands lie at or near their edges, and where its own levels pointed to a narrower gap. So a place that symmetry doesn't fix is usually taken from those bands, and is only rough.", "HSE06 can open a false gap in a magnetic chalcogenide, pnictide or intermetallic compound of V, Cr, Fe, Co or Ni that is really a metal, or make a real gap far too wide: in one of our tests three times the measured one.", "HSE06 with spin–orbit coupling isn't set up here for magnets.", "Spin–orbit coupling, which is left out, splits a partly filled f shell, and may change this gap markedly.", "Coordinates of k are in the reciprocal axes of the conventional cell.", "The remaining notes are on the crystal's structure and ground state.", "A partly filled 5f shell has several states in r²SCAN, and a calculation can end in one that is up to 0.1 eV per atom above the lowest, with another gap and another ranking of the magnetic orders.", "The ground state's moments on uranium are the spins alone, without the orbital moments that spin–orbit coupling brings. The real moments on uranium, and their order, may be quite different, or they may vanish.", "r²SCAN puts the filled 5f levels of uranium too high and the empty ones too low, which can close a gap, and then makes its magnetic order unreliable.", "Without a U, r²SCAN can turn an insulating sulfide or selenide with moments into a metal, as r²SCAN did GaV₄S₈ in our tests, though most such metals had no gap in HSE06 either.", "r²SCAN can give a metal moments that are too large, or that the real one lacks, and can choose the wrong order."], "values": {"band_gap_eV": 0.24, "gap_type": "indirect", "valence_top_at": "near k = (0, 0.45, 0)", "conduction_bottom_at": "near k = (0.33, 0.33, 0)", "least_direct_gap_eV": 0.36, "least_direct_gap_at": "near k = (0.01, 0.46, 0)", "band_gap_with_spin_orbit_eV": null}, "structure": {"cell": {"a": 7.429, "b": 9.467, "c": 6.463}, "sites": [["Cr", "4a", 0, 0, 0], ["U", "4c", 0.114, 0.25, 0.4439], ["Se", "4c", 0.4624, 0.25, 0.637], ["Se", "8d", 0.1799, 0.5563, 0.6661]], "relaxed_in": "r²SCAN", "starting_structure": "a calculated one from the Materials Project"}, "ground_state": {"method": "r²SCAN", "program": "dft", "energy_above_hull_meV_per_atom": 0, "band_gap_eV": 0.0, "band_gap_with_spin_orbit_eV": 0.0, "magnetic_order": "ferromagnetic"}, "notes_on_the_results": {"notes": ["At their nearest, the two edges' k-points lie 0.29 Å⁻¹ apart.", "Both edges belong to the majority spin."]}, "run_times": {"this_property": ["HSE06 single point with band energies, 9 runs (20 atoms, 54 k-points, spin-polarised): from 41 min (bands at 4 k-points) to 83 min (bands at 17 k-points) on 32 vCPUs (AMD EPYC), summing to 8.1 h.", "PBEsol+U single point, with its SCF unconverged (20 atoms, 8 k-points, spin-polarised): 1.9 min on 4 vCPUs (AMD EPYC).", "PBEsol+U single point, 2 runs (20 atoms, 8 k-points, spin-polarised): 30 s to 6.0 min each on 4 vCPUs (AMD EPYC).", "PBEsol+U search for the lowest filling of the orbitals (20 atoms, 8 k-points, spin-polarised, light settings): 18 min on 4 vCPUs (AMD EPYC).", "Together these used 260 vCPU-hours."]}}